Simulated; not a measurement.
{"formula": "VBe12", "space_group": "I4/mmm", "property": "magnetic ground state among collinear orders", "method": {"name": "r²SCAN", "program": "dft", "known_error": "On metals of V to Ni other than oxides and halides in our tests, it told rightly whether a magnet has a net moment or is an antiferromagnet in 82 of 96, made strong magnets' net moments 14% too large on average, and gave moments to 13 of 22 that have no magnetic order. Its competing phases and elements may have used one too. Put on one zero, their energies agreed within 0.13 meV per atom in nine of ten, but about one magnetic run in fifty ended in another state."}, "notes": ["The moments are spins alone, and a site's is that within a sphere whose radius is about 0.4 of its atom's shortest bond.", "r²SCAN can give a metal moments that are too large, or that the real one lacks, and can choose the wrong order."], "caution": "Some of these results are doubtful; see the notes after them.", "structure": {"cell": {"a": 7.213, "c": 4.139}, "sites": [["V", "2a", 0, 0, 0], ["Be", "8f", 0.25, 0.25, 0.25], ["Be", "8i", 0.3488, 0, 0], ["Be", "8j", 0.2884, 0.5, 0]], "relaxed_in": "r²SCAN", "starting_structure": "a calculated one from the Materials Project"}, "values": {"magnetic_order": "antiferromagnetic", "kind_of_order_is_decided_in_this_method": true, "net_moment_μB_per_formula_unit": 0.0, "site_moments_μB": {"V": [0.81, -0.81]}, "list_of_orders": [{"order": "the ground state's order (spins opposed in all of the V–V pairs at 5.50 Å)", "energy_meV_per_magnetic_atom": -26}, {"order": "spins opposed in half of the V–V pairs at 5.50 Å (0.6 μB on V)", "energy_meV_per_magnetic_atom": -5.8}, {"order": "parallel spins (0.6 μB on V)", "energy_meV_per_magnetic_atom": 0}, {"order": "no moments", "energy_meV_per_magnetic_atom": 35}]}, "ground_state": {"method": "r²SCAN", "program": "dft", "energy_above_hull_meV_per_atom": 0}, "notes_on_the_results": {"notes": ["By their coarse meshes of k-points, the list's energies can be several meV off.", "Spins are parallel out to 4.14 Å, and opposed in all of the V–V pairs at 5.50 Å and in none at 7.21 Å. The spins form alternating (100) layers, 3.6 Å apart.", "This is the lowest state found from seven collinear starts. The list's distances and energies, per V, are from rougher runs with fewer k-points, on the structure relaxed from parallel spins. With the full k-points, and relaxed only where that promised a gain, this state lies 18.4 meV per V below parallel spins. Relaxing this order promised next to no gain, so its structure is the one to which the parallel start relaxed."]}}